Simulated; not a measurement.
{"formula": "Tb2BiO2", "space_group": "I4/mmm", "property": "plasma frequency and Fermi velocity", "method": {"name": "r²SCAN", "program": "Our DFT code and BoltzTraP2 26.3.1", "known_error": "In our tests on 28 metals, its plasma frequencies missed the measured ones by 13% in the median and were mostly too high, most of all in the magnets Fe and FeSn, at 1.7 and 2.6 times the measured."}, "notes": ["BoltzTraP2 interpolated the bands from 1223 irreducible k-points. The sums over the Fermi surface are at 300 K, without spin–orbit coupling. The plasma frequency is Drude's, unscreened. All electrons are taken to have one mean free path λ, which isn't calculated. Correlations that make electrons heavier are left out.", "The remaining notes are on the crystal's structure and ground state.", "Tb is calculated as trivalent, with its 4f electrons held in the core, so their moment and levels are left out. Its PAW file is pslibrary's, regenerated with an added f projector that was set by agreement with VASP.", "The ground state's values with spin–orbit coupling are our DFT code's without it, plus the changes that VASP finds in r²SCAN, since our DFT code can't add it with our PAW files that hold 4f electrons in the core."], "structure": {"cell": {"a": 3.879, "c": 13.531}, "sites": [["Tb", "4e", 0, 0, 0.3324], ["Bi", "2a", 0, 0, 0], ["O", "4d", 0, 0.5, 0.25]], "relaxed_in": "r²SCAN", "starting_structure": "a calculated one from the Materials Project"}, "values": {"plasma_frequency_eV": 4.75, "rms_fermi_velocity_1e5_m_per_s": 12.2, "resistivity_times_mean_free_path_1e-16_ohm_m2": 26.5, "lowest_plasma_frequency_eV": 0.28, "highest_plasma_frequency_eV": 5.82, "resistivity_times_mean_free_path_along_best_axis_1e-16_ohm_m2": 17.7, "resistivity_times_mean_free_path_along_worst_axis_1e-16_ohm_m2": null}, "ground_state": {"method": "r²SCAN", "program": "our DFT code", "energy_above_hull_meV_per_atom": 0, "magnetic_order_without_4f_moments": "none"}, "notes_on_the_results": {"notes": ["The plasma frequency is 5.82 eV in the ab plane and 0.28 along c, with a root mean square of 4.75.", "The resistivity times λ is 17.7 × 10⁻¹⁶ Ω m² in the ab plane and 7100 along c, with a harmonic mean of 26.5. A product of over 999 isn't given as a value, since it is only rough, and the k-mesh's noise can make it far too low."]}, "run_times": {"this_property": ["Our DFT code, r²SCAN single point with band energies, 5 runs (5 atoms, 400 k-points): from 7 s (bands at 87 k-points) to 16 s (bands at 320 k-points) on 4 vCPUs (AMD EPYC), summing to 64 s.", "Our DFT code, r²SCAN single point with band energies, 2 runs (5 atoms, 400 k-points): 8 s (bands at 525 k-points) and 11 s (bands at 1,223 k-points) on 16 vCPUs (AMD EPYC).", "BoltzTraP2, band interpolation and Boltzmann transport, 4 runs (5 atoms, 2 bands): from 6 s (87 irreducible k-points) to 11 s (1,223 irreducible k-points) on 4 vCPUs (Intel Xeon), summing to 31 s.", "Together these used 11 vCPU-minutes."]}}